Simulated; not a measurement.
{"compound": "Hf(C15H28N3)(NMe2)3", "formula": "C21H46HfN6", "g_per_mol": 561.1, "ligands_with_charges_guessed_from_their_bond_lengths": {"C15H28N3": "CN(C)C(=NC1CCCCC1)[N-]C1CCCCC1, bound by 2 N in the start", "NMe2": "C[N-]C, bound by 1 N in the start"}, "crystal": "This packing is hypothetical. The start is the measured structure of Ti(C15H28N3)(NMe2)3 (at 120 K, Panda et al., 2010, doi:10.1021/om901027v; COD 4067590), with its Ti replaced by Hf. A real crystal of the compound, if there is one, may pack or join in another way, which would probably make it less volatile. As it's used here, it's in P2_1/c and is made of molecules, with 4 C21H46HfN6 in a primitive cell.", "method": "Plane-wave PAW DFT in VASP 6.6.1, at 520 eV, without spin–orbit coupling. rev-vdW-DF2 relaxed the crystal, with its cell and in its starting symmetry unless a mode at Γ proved clearly unstable, and the free molecule. r²SCAN-D4, r²SCAN+rVV10 and, in all but the dearest crystals, PBE0-D4 are single points on those structures. The compound is taken to stay this crystal and to evaporate whole: melting, other crystal forms, the loss of a ligand and decomposition weren't calculated, so a value doesn't show that it can be sublimed. Each molecule is in a cube that keeps it over 9 Å from its images, with a dipole correction. The crystal's k-mesh is 2×2×1 for its energies, in a primitive cell of 11.1×12.7×18.4 Å, and repeats over at least 10.5 Å for its relaxation. PBE0's exact exchange is cut off at 7 Å in both phases. No larger or smaller molecule was tried in the vapour. Its vibrations weren't calculated, so it has no vapour pressure, and the crystal's stability is untested.", "known_errors": ["In a check against measurements, rev-vdW-DF2 met our marks for enthalpies and temperatures, but missed our mark for changes between like compounds. They're mostly halides, carbonyls, cyclopentadienyls and β-diketonates, with no amide or alkoxide. Some vibrations, single points and gases' shapes were redone after its first scores.", "On 69 measured crystals the enthalpy's mean error was 13% in rev-vdW-DF2, 13% in r²SCAN-D4, 19% in r²SCAN+rVV10 and 11% in PBE0-D4, with biases of +8%, +3%, +17% and +3%. Part of that is the measurements', as two of one compound differ by 13% on average, in the 39 that have several. In rev-vdW-DF2 the change between 92 like pairs was off by 14 kJ/mol (81% of its mean size), with the right sign in 40 of the 53 changes of 10 kJ/mol or more.", "On 29, the kelvins at which a measured pressure is reached were off by 8%, 12%, 8% and 12%, in that order of methods, and the pressures by a mean 1.0, 1.6, 1.0 and 1.7 powers of ten. For the 16 metal-organics, hypothetical packings included, log10 of the calculated pressure over the measured one averaged +1.2, +1.9, +0.1 and +2.4, and 9 M(acac)3's entropies of sublimation were 12 to 20% too high, which r²SCAN+rVV10's high enthalpies offset.", "Hypothetical packings were off by 24% in 25 enthalpies and 15% in 6 temperatures, in rev-vdW-DF2. The worst temperature, ZrBr4's, was off by -44%.", "A second DFT program, our DFT code, repeated 44 early crystals' static energies on the same structures. It differed by a mean 1.5% in r²SCAN+rVV10, but was always lower in rev-vdW-DF2: by 4 to 7% for compounds with carbon, and by up to 18% for halides.", "In small crystals, 680 eV (six tested) or finer grids (five) moved the static energies by 0.6% at most. Another 3 Å on the least vacuum and the mesh's least repeat (eleven) moved them by up to 0.3%, or 2% in SbI3. A larger cell for the vibrations moved six crystals' entropies by up to 1.6%, and their lowest optical modes by up to 7%, but in 39 whose first cell had forces of over 0.04 eV/Å it moved the entropy by up to 6%, and in 17 of those a low mode by 10 to 58%. ", "For a random 30 early molecules of over 35 atoms, a longer search of the gas's shapes, from another seed, gained at most 0.6 kJ/mol (0.3% of the static energy). "], "spin": {"net_unpaired_electrons": "0", "about": "No other spin of the crystal's own molecule was calculated."}, "sublimation": [{"change": "Hf(C15H28N3)(NMe2)3, crystal → Hf(C15H28N3)(NMe2)3, gas", "static_energy_kJ_per_mol": {"rev-vdW-DF2": 146.9, "r²SCAN-D4": 127.3, "r²SCAN+rVV10": 152.6, "PBE0-D4": 117.5, "range": "35.1 kJ/mol, 26% of their mean size"}, "enthalpy_at_298_K_kJ_per_mol_guessed_as_2RT_less": {"rev-vdW-DF2": 141.9, "r²SCAN-D4": 122.4, "r²SCAN+rVV10": 147.7, "PBE0-D4": 112.5, "range": "35.2 kJ/mol, 27% of their mean size"}}], "parts_of_the_first_static_energy_kJ_per_mol": {"parting_the_rigid_molecules_in_rev-vdW-DF2": 153.8, "their_relaxing_in_the_gas_in_rev-vdW-DF2": -6.9, "the_D4_term_of_r²SCAN-D4": 90.3, "the_D4_term_of_PBE0-D4": 140.2}, "in_rev-vdW-DF2": {"mean_bonds_Å": {"relaxed_crystal": {"Hf–N": 2.136}, "gas": {"Hf–N": 2.137}}, "crystal": {"density_g_per_cm3": 1.498, "short_contacts_between_molecules_Å": {"H···H": 2.12, "C···H": 2.82, "C···C": 3.59}, "space_group": "P2_1/c", "hall_symbol": "-P 2ybc", "cell_Å_and_degrees": [12.679, 11.126, 18.394, 90.0, 106.546, 90.0], "fractional_sites": "Hf 0.7542 0.9504 0.1642; N 0.7104 0.0877 0.9527; N 0.7437 0.0395 0.2620; N 0.9164 0.9053 0.2023; N 0.6485 0.8147 0.1739; N 0.7183 0.1011 0.0843; N 0.7247 0.9169 0.0364; C 0.7696 0.1978 0.9473; C 0.6654 0.0252 0.8814; C 0.6436 0.0593 0.2833; C 0.8359 0.0977 0.3157; C 0.9556 0.8053 0.2533; C 0.0056 0.9797 0.1932; C 0.5588 0.7668 0.1131; C 0.6571 0.7537 0.2452; C 0.5796 0.4174 0.1547; C 0.9443 0.6574 0.9795; C 0.5016 0.3323 0.0992; C 0.6883 0.4302 0.1348; C 0.9342 0.7827 0.9436; C 0.8339 0.6162 0.9896; C 0.5552 0.2089 0.0988; C 0.7424 0.3074 0.1340; C 0.8881 0.8737 0.9891; C 0.7869 0.7090 0.0335; C 0.6656 0.2188 0.0802; C 0.7749 0.8325 0.9949; C 0.7171 0.0352 0.0218; H 0.8117 0.2320 0.0040; H 0.7140 0.2679 0.9150; H 0.8325 0.1792 0.9175; H 0.7297 0.9830 0.8596; H 0.6207 0.0907 0.8387; H 0.6066 0.9563 0.8875; H 0.6526 0.0288 0.3425; H 0.5742 0.0094 0.2455; H 0.6196 0.1560 0.2813; H 0.8293 0.1977 0.3136; H 0.9142 0.0733 0.3047; H 0.8415 0.0712 0.3750; H 0.0144 0.7484 0.2341; H 0.8866 0.7472 0.2567; H 0.9988 0.8362 0.3117; H 0.9736 0.0569 0.1557; H 0.0568 0.0161 0.2485; H 0.0623 0.9287 0.1682; H 0.5731 0.6719 0.0995; H 0.5480 0.8200 0.0611; H 0.4801 0.7679 0.1283; H 0.5773 0.7539 0.2592; H 0.7185 0.7985 0.2921; H 0.6818 0.6579 0.2439; H 0.5965 0.3804 0.2129; H 0.5407 0.5058 0.1552; H 0.9741 0.5921 0.9447; H 0.0064 0.6600 0.0357; H 0.4807 0.3718 0.0415; H 0.4234 0.3229 0.1138; H 0.6721 0.4724 0.0780; H 0.7451 0.4912 0.1749; H 0.8786 0.7781 0.8852; H 0.0145 0.8134 0.9385; H 0.7747 0.6022 0.9330; H 0.8432 0.5283 0.0188; H 0.5704 0.1671 0.1553; H 0.5001 0.1481 0.0574; H 0.7652 0.2679 0.1916; H 0.8196 0.3163 0.1178; H 0.8828 0.9636 0.9629; H 0.9440 0.8819 0.0473; H 0.8420 0.7184 0.0920; H 0.7063 0.6795 0.0385; H 0.6468 0.2549 0.0218; H 0.7210 0.8191 0.9362"}, "gas": {"Hf(C15H28N3)(NMe2)3": {"search": "The learned potential OrbMol-v2 relaxed 40 shaken starts, with any groups turned, and no other isomer tried. DFT relaxed the shape that it has in the crystal's start, and the potential's lowest. They ended within 0.3 kJ/mol.", "ligand_atoms_at_bonding_distance": "Hf has 5 N", "dipole_D": 3.81, "structure_Å": "Hf -0.504 -0.664 -0.320; N 1.785 2.390 1.109; N -2.449 -0.523 -1.055; N -0.797 -1.899 1.277; N 0.259 -1.598 -1.978; N -0.237 1.438 0.250; N 1.595 0.143 0.234; C 3.205 2.573 0.888; C 1.199 3.200 2.163; C -3.651 -0.711 -0.263; C -2.795 -0.212 -2.428; C -0.723 -3.345 1.310; C -1.250 -1.340 2.538; C 1.397 -1.204 -2.782; C -0.431 -2.741 -2.552; C -2.819 4.225 -1.780; C 3.844 -2.613 2.682; C -1.352 4.149 -2.216; C -2.949 4.084 -0.260; C 3.614 -1.200 3.223; C 4.092 -2.582 1.171; C -0.698 2.855 -1.720; C -2.293 2.792 0.236; C 2.469 -0.504 2.479; C 2.948 -1.883 0.432; C -0.827 2.702 -0.195; C 2.716 -0.462 0.961; C 1.086 1.339 0.541; H 3.415 3.652 0.799; H 3.499 2.086 -0.050; H 3.826 2.173 1.714; H 0.171 2.871 2.355; H 1.192 4.273 1.901; H 1.783 3.081 3.096; H -3.404 -0.960 0.781; H -4.278 -1.536 -0.667; H -4.296 0.197 -0.250; H -3.443 -0.999 -2.871; H -1.890 -0.132 -3.052; H -3.358 0.746 -2.518; H -0.005 -3.702 2.079; H -0.391 -3.741 0.337; H -1.707 -3.804 1.547; H -1.300 -0.238 2.482; H -2.260 -1.710 2.816; H -0.568 -1.599 3.377; H 2.136 -2.029 -2.884; H 1.911 -0.345 -2.325; H 1.092 -0.921 -3.813; H -0.758 -2.545 -3.596; H -1.332 -2.988 -1.966; H 0.220 -3.641 -2.578; H -3.385 3.408 -2.269; H -3.272 5.172 -2.119; H 4.689 -3.093 3.204; H 2.949 -3.230 2.889; H -0.806 5.018 -1.802; H -1.270 4.220 -3.313; H -2.464 4.953 0.225; H -4.009 4.109 0.040; H 4.543 -0.610 3.103; H 3.400 -1.228 4.305; H 5.041 -2.046 0.972; H 4.223 -3.604 0.780; H -1.184 1.986 -2.199; H 0.371 2.823 -1.998; H -2.822 1.915 -0.176; H -2.357 2.714 1.336; H 2.320 0.517 2.870; H 1.525 -1.054 2.648; H 2.013 -2.459 0.560; H 3.150 -1.842 -0.650; H -0.287 3.556 0.257; H 3.656 0.099 0.786"}}}, "run_times": ["r²SCAN single point on a molecule, to choose its spin, in VASP (74 atoms): 66 s on 32 vCPUs (Intel Xeon).", "rev-vdW-DF2 relaxation of a crystal and its cell in VASP (296 atoms): 1,172 s on 32 vCPUs (Intel Xeon).", "single points on a crystal, up to r²SCAN+rVV10, in VASP (296 atoms): 881 s on 32 vCPUs (AMD EPYC).", "single points on a crystal, up to PBE0, in VASP (296 atoms): 3,986 s on 32 vCPUs (AMD EPYC).", "rev-vdW-DF2 single point on a molecule in its crystal's shape, in VASP (74 atoms): 217 s on 32 vCPUs (AMD EPYC).", "a search of a molecule's shapes, with the learned potential OrbMol-v2 (74 atoms): 437 s on 8 vCPUs (AMD EPYC).", "rev-vdW-DF2 relaxation of a molecule in VASP, 2 runs (74 atoms): 965 to 1,005 s each on 32 vCPUs (AMD EPYC).", "single points on a molecule, up to r²SCAN+rVV10, in VASP (74 atoms): 522 s on 32 vCPUs (AMD EPYC).", "single points on a molecule, up to PBE0, in VASP (74 atoms): 421 s on 32 vCPUs (AMD EPYC)."]}